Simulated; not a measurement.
{"formula": "ZrCoSi", "space_group": "Cmcm", "property": "magnetic ordering temperature, exchange couplings and magnons", "method": {"name": "r²SCAN linear response, with a classical Monte Carlo", "program": "The DFT code and UppASD 6.0.2"}, "notes": ["The spins are turned slightly, with all the electrons free to relax, and the energy is mapped on E = −Σ J e·e over pairs of unit vectors, so a positive J favours parallel spins.", "The model leaves out anisotropy, which can hold a collinear order against a small gain.", "The Curie–Weiss temperature is much rougher than an ordering temperature, and can have the wrong sign where couplings compete.", "A coupling's neighbours are the number of such pairs that an atom of its first site has, on average.", "The remaining notes are on the crystal's structure and ground state.", "r²SCAN puts the magnetic metals Cr, Fe and Co too low in energy beside many of their compounds, so one that has been made can seem unstable, most of all where that element is among its competing phases."], "caution": "Some of these results are doubtful; see the notes after them.", "structure": {"cell": {"a": 3.511, "b": 9.704, "c": 5.168}, "sites": [["Zr", "4c", 0, 0.2997, 0.25], ["Co", "4a", 0, 0, 0], ["Si", "4c", 0, 0.5844, 0.25]], "relaxed_in": "r²SCAN", "starting_structure": "a calculated one from the Alexandria database"}, "values": {"neel_temperature_K": null, "mean_field_temperature_K": null, "curie_weiss_temperature_K": -205, "model_keeps_the_order": false, "magnon_bandwidth_meV": null, "mean_spins_with_what_they_induce_μB": {"Co": 0.37}, "chief_couplings": [{"pair": "Co–Co", "distance_Å": 2.58, "neighbours": 2, "spins": "half opposed", "J_meV": -9.5}, {"pair": "Co–Co", "distance_Å": 3.51, "neighbours": 2, "spins": "opposed", "J_meV": -10.2}, {"pair": "Co–Co", "distance_Å": 4.36, "neighbours": 4, "spins": "half opposed", "J_meV": -0.9}, {"pair": "Co–Co", "distance_Å": 5.16, "neighbours": 2, "spins": "opposed", "J_meV": -3.4}, {"pair": "Co–Co", "distance_Å": 5.16, "neighbours": 4, "spins": "half opposed", "J_meV": 0.5}, {"pair": "Co–Co", "distance_Å": 5.77, "neighbours": 4, "spins": "half opposed", "J_meV": -0.32}, {"pair": "Co–Co", "distance_Å": 5.77, "neighbours": 4, "spins": "half opposed", "J_meV": -0.17}, {"pair": "Co–Co", "distance_Å": 7.02, "neighbours": 2, "spins": "parallel", "J_meV": 3.1}, {"pair": "Co–Co", "distance_Å": 10.53, "neighbours": 2, "spins": "opposed", "J_meV": -1.3}]}, "ground_state": {"method": "r²SCAN", "program": "dft", "energy_above_hull_meV_per_atom": 55, "magnetic_order": "antiferromagnetic"}, "notes_on_the_results": {"notes": ["The state that began with all its spins parallel has lost its moments, and lies 4.2 meV per spin above this order in r²SCAN, which is far less than parallel spins do in the model. So its spins don't follow the model, and none of these values can be relied on.", "In this calculation it is a metal.", "All of one atom's couplings add up to: Co +36.0 meV. In such a sum each counts as positive where it favours this order. The model fades them out between 12 and 24 Å, and each sum is of the faded ones, though the chief couplings are given whole. Pairs that the crystal's symmetry relates have different couplings in this order, which no Heisenberg model on a rigid lattice would give. The couplings are therefore averaged, and then add up to: Co +39.2 meV. In the model, parallel spins lie 46 meV per spin above this order, with the structure held.", "Cooled in UppASD, the model ends in a spiral or canted state, 3.9 meV per spin below this order. That gain is 16.6% of the cooled state's energy. In that state the Co–Co pairs at 2.58 Å that are parallel in this order have a mean cosine of −0.54, and the Co–Co pairs at 5.16 Å that are opposed in this order have a mean cosine of −0.15. That is for the averaged couplings. With those that were calculated, a small turn lowers this order's energy markedly, so a canted state or another order may lie lower.", "In a classical Monte Carlo (UppASD) the cooled state orders at 112 K, against 181 K in mean field. Since that state isn't the collinear order that was calculated, neither of its temperatures is given as a value. Couplings from small turns may not hold so far from the calculated order, so they suggest only that turning some spins would lower it. In one direction its order has next to no stiffness, since its layers or chains are hardly coupled or since couplings cancel, and a lone layer or chain of such spins never quite orders. So the Monte Carlo's figure is only an estimate: the temperature at which the order spreads across the finite sample that was simulated, or across one of its layers. Whether and where the real crystal orders would depend on its anisotropy and on quantum fluctuations, which are left out.", "The response is on a k-mesh of 576 points, with a smearing of 0.1 eV.", "A metal's distant couplings converge slowly. In our test on 142 metals of up to 16 atoms, by the force theorem, a k-mesh 1.5 times as fine, with the couplings faded out by 36 Å, changed the mean-field temperature by a median 1%. It changed those stiffnesses and magnon speeds that we would give as values by a median 3%, and one in ten by over 14%, and it reversed the order's stability against small turns in 9 of the metals.", "The remaining notes are on the crystal's structure and ground state.", "The crystal lies 55 meV per atom above another structure of this formula, one from the Materials Project in space group Pnma.", "DFT often gives a metal weak moments that the real one lacks, so this one's may not be real."]}, "run_times": {"this_property": ["r²SCAN single point (12 atoms, 96 k-points, spin-polarised, light settings): 24 s on 4 vCPUs (Intel Xeon).", "r²SCAN single point with exchange couplings (12 atoms, 576 k-points, spin-polarised): 13 min on 16 vCPUs (Intel Xeon).", "UppASD, classical Heisenberg Monte Carlo temperature scan with the model's ground state (4 spins and 2,636 couplings per cell, supercells of some thousands of spins): 21 min on 4 vCPUs (AMD EPYC).", "Together these used 5.0 vCPU-hours."]}}